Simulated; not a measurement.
{"formula": "K2TlBiCl6", "space_group": "R3", "property": "spin–orbit splittings at the band edges", "method": {"name": "r²SCAN with spin–orbit coupling", "program": "dft", "known_error": "In our tests on 11 semiconductors with no atom heavier than tellurium, r²SCAN's split-off energies were typically 5% under the measured ones (in Carrier and Wei, arXiv:cond-mat/0403409), while its gaps are usually too narrow, and its spin splittings have had only one test against measurement (Sakano et al., arXiv:1205.3005)."}, "notes": ["The bands, and so the gap, were made self-consistent with spin–orbit coupling, with no atom moved.", "Coordinates of k are in the reciprocal axes of the conventional cell.", "The remaining notes are on the crystal's structure and ground state.", "Without spin–orbit coupling, the gap in r²SCAN+rVV10 of a compound of Pb, Bi or Po can be far wider than the real one, as it is in PbTe and Bi₂Te₃.", "With spin–orbit coupling a gap in r²SCAN+rVV10 is usually too narrow, so it needn't be nearer the real one than the gap without."], "structure": {"cell": {"a": 7.723, "c": 19.293}, "sites": [["K", "3a", 0, 0, 0], ["K", "3a", 0, 0, 0.4869], ["Tl", "3a", 0, 0, 0.2102], ["Bi", "3a", 0, 0, 0.6999], ["Cl", "9b", 0.008, 0.3872, 0.4389], ["Cl", "9b", 0.0654, 0.6765, 0.2786]], "relaxed_in": "r²SCAN+rVV10", "starting_structure": "a calculated one from the Alexandria database"}, "values": {"r²SCAN_gap_without_the_coupling_eV": 3.51, "r²SCAN_gap_with_the_coupling_eV": 2.26, "valence_top_at": "Γ", "conduction_bottom_at": "near k = (0.04, 0.04, 0)", "valence_spin_splitting_meV": 0, "valence_spin_splitting_coefficient_α_eV_Å": 0.15, "conduction_spin_splitting_meV": 98, "conduction_spin_splitting_coefficient_α_eV_Å": 0.75}, "ground_state": {"method": "r²SCAN+rVV10", "program": "dft", "energy_above_hull_meV_per_atom": 52, "magnetic_order": "none"}, "notes_on_the_results": {"notes": ["Without the coupling, neither edge is a threefold level that lies clear of the other bands, so no split-off energy is given.", "Spins at the valence edge: the band's two branches lie within 1 meV of each other. Near Γ they part by 2αk, with a linear coefficient α of 0.15 eV Å across [0 0 1] and next to nothing along it. The spins circle round the point at right angles to k, in Rashba's pattern. Their component along any one axis makes up at most 50% of their squared length, with each direction of k weighted by its splitting squared. Rashba's pattern makes up 95% of the spins' squared length, with the same weights.", "Spins at the conduction edge: the band's two branches lie 98 meV apart. The edge lies 0.068 Å⁻¹ from Γ, where time reversal makes them meet, and 28 meV lower than the band there. Near Γ they part by 2αk, with a linear coefficient α of 0.75 eV Å across [0 0 1] and 0.20 along it. The spins mix Rashba's pattern with a radial one. Their component along any one axis makes up at most 46% of their squared length, with each direction of k weighted by its splitting squared. Rashba's pattern makes up 62% of the spins' squared length, with the same weights."]}, "run_times": {"this_property": ["r²SCAN single point, 2 runs (10 atoms): 7 s (3×3×3 k-mesh) and 17 s (5×5×5 k-mesh) on 4 vCPUs (Intel Xeon).", "r²SCAN single point with band energies, 4 runs (10 atoms, 3×3×3 k-mesh): from 11 s (bands at 4 k-points) to 23 s (bands at 46 k-points) on 4 vCPUs (Intel Xeon), summing to 62 s.", "r²SCAN+SOC single point with band energies (10 atoms, 3×3×3 k-mesh, with a search for the band edges over many further k-points): 17 s on 16 vCPUs (AMD EPYC).", "Together these used 10 vCPU-minutes."]}}